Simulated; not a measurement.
{"formula": "HfZr14Nb", "space_group": "Amm2", "property": "Bader charges", "method": {"name": "r²SCAN, with Bader's analysis of the density", "program": "our DFT code", "known_error": "In our tests on over 100 crystals, our DFT code's and VASP's mean charges of an element differed by 0.01 e in the median, and by about 0.3 e at most, in perchlorates, where our DFT code's match a calculation with all the electrons."}, "notes": ["Sites are numbered by element in the order of the structure's list, and are given only where an element's atoms differ by 0.05 e or more.", "A Bader charge is not an oxidation state: in a salt it's usually smaller, and in an alloy it also counts how the atoms share the space.", "Our own script averages the atoms' charges, and gives any maximum of the density on a bond between two like atoms of a non-metal or metalloid to those atoms.", "Electrons between the atoms, as in an electride, count as an atom's unless the density has a maximum there.", "The values leave out spin–orbit coupling."], "caution": "The crystal's structure or ground state is in some doubt; see the notes after the results.", "values": {"mean_charges_e": {"Hf": -0.21, "Zr": 0.12, "Nb": -1.44}, "charges_of_unlike_sites_e": {"Zr1": 0.04, "Zr2": -0.01, "Zr3": -0.13, "Zr4": 0.13, "Zr5": 0.38, "Zr6": -0.04, "Zr7": 0.23}, "mean_basin_volumes_Å3": {"Hf": 24.4, "Zr": 22.5, "Nb": 29.6}}, "structure": {"cell": {"a": 10.288, "b": 6.437, "c": 11.15}, "sites": [["Hf", "2a", 0, 0, 0], ["Zr", "2b", 0.5, 0, 0.0023], ["Zr", "2b", 0.5, 0, 0.5019], ["Zr", "4c", 0.2499, 0, 0.8358], ["Zr", "4c", 0.2465, 0, 0.3372], ["Zr", "4d", 0, 0.2526, 0.2526], ["Zr", "4e", 0.5, 0.2502, 0.7509], ["Zr", "8f", 0.2454, 0.247, 0.5839], ["Nb", "2a", 0, 0, 0.5005]], "relaxed_in": "r²SCAN", "starting_structure": "a calculated one from the Alexandria database"}, "ground_state": {"method": "r²SCAN", "program": "our DFT code", "energy_above_hull_meV_per_atom": 60, "magnetic_order": "none"}, "notes_on_the_results": {"notes": ["The remaining notes are on the crystal's structure and ground state.", "The crystal's relaxation moved far from the starting structure."]}, "run_times": {"this_property": ["Our DFT code, r²SCAN single point with Bader charges (16 atoms, 576 k-points): 55 s on 16 vCPUs (AMD EPYC)."]}}